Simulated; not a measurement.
{"formula": "La3RuAl3Ge2", "space_group": "P-62m", "property": "Mössbauer parameters", "of": {"nucleus": "99Ru"}, "method": {"name": "r²SCAN", "program": "dft", "known_error": "In our tests its isomer shifts missed 11 measured ones by 0.06 mm/s on average, of a range of 1.9."}, "notes": ["The parameters are for atoms at rest. Velocities are for the γ ray of 89.4 keV. The coupling is eQVzz, for the excited level's tabulated quadrupole moment Q of +231 mb (Stone, IAEA, INDC(NDS)-0833, 2021).", "The isomer shift is against Ru metal, from the density at the nucleus by a straight line that is fitted to the measured shifts of 11 sites. Four of those are complex ions, which we calculated in salts of our own choice. We haven't compared this nucleus's calculated couplings with measured ones."], "values": {"sites": {"Ru": {"isomer_shift_mm_per_s": -0.21, "quadrupole_coupling_mm_per_s": -0.33, "Vzz_1e21_V_per_m2": -4.29, "asymmetry": 0, "Vzz_axis": "along c"}}}, "structure": {"cell": {"a": 7.273, "c": 4.434}, "sites": [["La", "3f", 0.4071, 0, 0], ["Ru", "1a", 0, 0, 0], ["Al", "3g", 0.7832, 0, 0.5], ["Ge", "2d", "1/3", "2/3", 0.5]], "relaxed_in": "r²SCAN", "starting_structure": "a calculated one from the Alexandria database"}, "ground_state": {"method": "r²SCAN", "program": "dft", "energy_above_hull_meV_per_atom": 72, "magnetic_order": "none"}, "notes_on_the_results": {"notes": ["By Löwdin's projections, Ru's d orbitals hold 7.46 electrons, and dxy + dx²−y² − (dxz + dyz)/2 − dz² is +0.11, with z along the axis of Vzz. These counts move charge from anions to cations, so they compare only between sites with like neighbours, and to about 0.03 electron. A positive imbalance makes Vzz more positive, but uneven p orbitals, which aren't counted, often outweigh it."]}, "run_times": {"this_property": ["r²SCAN single point with electric field gradients (9 atoms, 2,736 k-points): 23 s on 16 vCPUs (AMD EPYC).", "r²SCAN single point with electric field gradients (9 atoms, 1,134 k-points): 32 s on 4 vCPUs (AMD EPYC).", "r²SCAN single point (9 atoms, 539 k-points): 28 s on 4 vCPUs (AMD EPYC).", "Together these used 10 vCPU-minutes."]}}